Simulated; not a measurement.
{"property": "XPS core-level shifts at a defect", "host": "α-quartz SiO₂", "formula": "SiO2", "space_group": "P3_221", "defect": "As on a site of Si next to Mg on a site of Si", "symbol": "As_Si–Mg_Si(-1)", "charge": -1, "series": ["Core-level shifts of Mg in α-quartz SiO₂", "Core-level shifts of As in α-quartz SiO₂", "Core-level shifts of the host's atoms around a guest on a site of Si next to Mg on a site of Si in α-quartz SiO₂"], "method": "Every value is calculated by DFT, and not measured, in the plane-wave PAW program VASP 6.6.1. The cell has 144 sites, on a lattice from r²SCAN in our DFT code, with one mean-value k-point, a cutoff of 410 eV and the PAW files As_GW, Mg_GW, O and Si_GW. The start is the lowest state of this charge in an earlier search of many sites, shapes and spins, in r²SCAN and HSE06. Its relaxation is in the meta-GGA r²SCAN, as a closed shell. That state's bonds, charges and core levels are used to choose at most three atoms, within 5.5 Å of the defect. On that structure, r²SCAN, the screened hybrid HSE06 and the GGA PBEsol give each one's binding energy as the difference of two total energies (ΔSCF), without and with a whole core hole. Its electron leaves the cell, the valence electrons relax, and the atoms and the other core electrons are held. The hole has no spin, and there is no spin–orbit coupling. Such an energy holds a constant of the PAW file, so only its shift is given, from a reference in the same supercell. Our own code aligns each cell with the perfect one by its far atoms' core levels, and takes out the potential of a charged defect's images, as Kumagai and Oba's point charges (Phys. Rev. B 89, 195205) in the crystal's calculated static permittivity. Bader charges are from critic2, with the smooth valence density summed in the whole density's basins, so they can differ from all-electron ones. The warm-ups start from neutral atoms' density, which in a charged cell draws a harmless warning from VASP's mixer (BRMIX).", "definitions": "A positive shift is to a higher binding energy. It's that between two peaks of one sample, with one Fermi level, in the limit of few defects. A defect that moves the Fermi level also moves all the peaks together, which isn't counted. A charged defect's own potential is counted, with no screening by free carriers or by a nearby defect of the other sign. The initial-state part is from the Kohn–Sham core level in the ground state, and the screening part is the rest, which is negative where the electrons screen the hole better than at the reference. The final state is the one that an SCF with a closed shell reached, and there are no satellites, widths or intensities. Few atoms lie beside a dilute defect, so a shift doesn't show that its peak could be seen. A small v is a vacancy.", "lab_check": "This method missed its lab check, whose mark was a mean miss of 25%. On 36 shifts of a host's atom with one or two known bonds changed, r²SCAN's mean miss was 0.63 eV, or 56% of the measured shifts' mean size (59% in HSE06 and 52% in PBEsol). Of the 34 that were measured at 0.3 eV or more, it gave 33 the right sign and 1 almost no shift, but it gave the smaller shift of Si–H in silicon the wrong sign. All are lines of O, C, Si, Ge or As, so no metal's line was checked, and none was measured at a lone defect in a bulk crystal. They are of the same bond at a surface, at an interface or in a film, where its strain, screening and charge differ. Our shift was too large in 13 of the 14 where our defect was charged (mostly O–H), and too small in 15 of the 22 where it was neutral. On 6 shifts between two forms of a guest, mostly in heavily doped or implanted samples, r²SCAN's mean miss was 2.55 eV (89%), with every sign right. Most of that miss is from two shifts in SiO₂ between forms of opposite charge, which it made about 2.5 times too large.", "known_error": "In our tests in r²SCAN, a cell about twice as large moved 35 shifts at 16 charged defects by a mean 0.02 eV (1.5% of their mean size) and at most 0.08, and 12 shifts at 6 neutral ones by a mean 0.04 eV (6%) and at most 0.15, at a deep defect in silicon. A cutoff of 600 eV with harder PAW files for the light elements moved 20 shifts by a mean 0.01 eV (0.7%). Like atoms' core levels in the perfect cells differ by up to 0.04 eV, and mostly by under 0.01, so a shift of under 0.1 eV means little. Searching 61 defects again, with three times the random moves, found a lower state at 7 of their 183 stable charges (4%).", "notes": ["In our test on one pair of gas molecules, the frozen core of this PAW file for Mg made the Mg 2p shift 13% larger than all-electron ΔSCF's in PySCF.", "This PAW file for As freezes the shallow 3d shell that holds the hole, which can put its shifts off, above all beside O or F. "], "lines": [{"line": "Mg 2p", "atom": "Mg1", "which": "the defect's own Mg", "neighbours_in_r²SCAN": "4 O at 1.86 to 1.99 Å", "Bader_charge_in_r²SCAN_e": 1.67, "against": "the line of Mg_Si(-2) in the same crystal", "shift_eV": {"r²SCAN": 1.28, "HSE06": 1.29, "PBEsol": 1.26}, "agreement_between_methods": "The three methods agree on the sign. They span 0.03 eV, or 2% of their mean size.", "parts_in_r²SCAN_eV": {"initial_state": 1.29, "screening": -0.01}, "alignment_and_images_included_in_r²SCAN_eV": 0.77, "reference_sites_in_r²SCAN": [{"neighbours": "4 O at 1.89 to 1.90 Å", "Bader_charge_e": 1.66}]}, {"line": "As 3d", "atom": "As2", "which": "the defect's own As", "neighbours_in_r²SCAN": "4 O at 1.62 to 1.71 Å", "Bader_charge_in_r²SCAN_e": 2.77, "against": "the line of As_Si(+1) in the same crystal", "shift_eV": {"r²SCAN": -2.41, "HSE06": -2.43, "PBEsol": -2.36}, "agreement_between_methods": "The three methods agree on the sign. They span 0.07 eV, or 3% of their mean size.", "parts_in_r²SCAN_eV": {"initial_state": -2.48, "screening": 0.07}, "alignment_and_images_included_in_r²SCAN_eV": -1.48, "reference_sites_in_r²SCAN": [{"neighbours": "4 O at 1.68 Å", "Bader_charge_e": 2.83}]}, {"line": "O 1s", "atom": "O3", "which": "the O whose bonds the defect changes most, or one of several such, which is on or near a site of its own, 1.6 Å from the nearest part of the defect", "neighbours_in_r²SCAN": "1 As at 1.62 Å and 1 Mg at 1.99 Å", "Bader_charge_in_r²SCAN_e": -1.15, "against": "the line of O in the perfect crystal", "shift_eV": {"r²SCAN": -1.36, "HSE06": -1.33, "PBEsol": -1.35}, "agreement_between_methods": "The three methods agree on the sign. They span 0.03 eV, or 2% of their mean size.", "parts_in_r²SCAN_eV": {"initial_state": -0.67, "screening": -0.69}, "alignment_and_images_included_in_r²SCAN_eV": -0.74, "reference_sites_in_r²SCAN": [{"neighbours": "2 Si at 1.61 to 1.62 Å", "Bader_charge_e": -1.62}]}], "structure_in_r²SCAN": {"shape": "One Mg lies on a 4-fold site of Si, with 4 O at 1.86 to 1.99 Å. One As lies on a 4-fold site of Si, with 4 O at 1.62 to 1.71 Å. Those two atoms are 3.24 Å apart.", "largest_force_eV_per_Å": 0.02, "triplet_above_the_closed_shell_at_this_structure_and_k_point_eV": 5.19, "nearest_and_most_shifted_atoms": {"columns": "atom, x, y and z (Å from the defect's middle), Bader charge (e), and initial-state shift (eV; As 3d, Mg 2p, O 1s and Si 2p) from its own site in the perfect crystal, or for one of the defect's own atoms from its reference", "rows": ["Mg1 -0.852 0.993 -0.959 +1.67 +1.29", "As2 0.852 -0.992 0.959 +2.77 -2.48", "O3 0.345 0.491 0.543 -1.15 -0.67", "O4 2.466 -0.931 1.494 -1.38 +0.55", "O5 0.841 -2.183 -0.263 -1.36 +0.55", "O6 -0.057 -1.698 2.228 -1.36 +0.61", "O7 -1.862 2.374 -0.237 -1.58 -3.19", "O8 -1.802 -0.565 -1.361 -1.58 -3.11", "O9 0.373 1.460 -2.301 -1.58 -3.22", "Si10 -1.584 -1.380 2.792 +3.23 -0.19", "Si11 -1.668 -1.468 -2.628 +3.20 -1.82", "Si12 0.877 2.871 -2.728 +3.21 -1.89", "Si13 1.855 -3.340 -0.849 +3.23 -0.11", "Si14 -1.672 3.348 0.963 +3.20 -1.86", "Si15 3.411 -1.407 2.754 +3.23 -0.12", "O16 -2.547 2.771 -3.269 -1.62 -0.76", "O17 0.922 3.988 -1.522 -1.62 -1.15", "O18 -2.533 2.894 2.288 -1.62 -1.11"]}, "references": {"As_Si(+1)": "One As lies on a 4-fold site of Si, with 4 O at 1.68 Å.", "Mg_Si(-2)": "One Mg lies on a 4-fold site of Si, with 4 O at 1.89 to 1.90 Å."}, "primitive_cell_Å": ["4.9192 0.0000 0.0000", "-2.4596 4.2602 0.0000", "0.0000 0.0000 5.4160"], "supercell_matrix": [[-2, 1, 0], [-2, -3, 0], [2, 1, 2]], "nearest_image_Å": 13}, "run_times": ["r²SCAN relaxation in VASP, with core levels and a triplet's single point, 2 runs (144 atoms): 1,152 to 1,290 s each on 16 vCPUs (AMD EPYC).", "r²SCAN relaxation of the perfect cell in VASP, with core levels and Bader charges (144 atoms): 271 s on 16 vCPUs (Intel Xeon).", "r²SCAN relaxation in VASP, with core levels, a triplet's single point and Bader charges (144 atoms): 1,133 s on 16 vCPUs (AMD EPYC).", "r²SCAN single point in VASP, and its Bader charges in critic2, 4 runs (144 atoms): 145 to 231 s each on 16 vCPUs (AMD EPYC, Intel Xeon).", "r²SCAN single points without a core hole and with each, in VASP, from a semilocal warm-up, 4 runs (144 atoms): 248 to 970 s each on 16 vCPUs (AMD EPYC).", "HSE06 single point without a core hole, in VASP, from a semilocal warm-up, 4 runs (144 atoms): 596 to 944 s each on 16 vCPUs (AMD EPYC).", "HSE06 single point with a core hole, in VASP, from a semilocal warm-up, 6 runs (144 atoms): 665 to 1,062 s each on 16 vCPUs (AMD EPYC, Intel Xeon).", "PBEsol single points without a core hole and with each, in VASP, from a semilocal warm-up, 4 runs (144 atoms): 157 to 393 s each on 16 vCPUs (AMD EPYC, Intel Xeon).", "PBEsol single point without a core hole, in VASP, from a semilocal warm-up (144 atoms): 74 s on 16 vCPUs (Intel Xeon)."]}